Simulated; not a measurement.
{"formula": "CrMoS4", "space_group": "P-6m2", "property": "Bader charges", "method": {"name": "r²SCAN+rVV10, with Bader's analysis of the density", "program": "our DFT code", "known_error": "In our tests on over 100 crystals, our DFT code's and VASP's mean charges of an element differed by 0.01 e in the median, and by about 0.3 e at most, in perchlorates, where our DFT code's match a calculation with all the electrons."}, "notes": ["A Bader charge is not an oxidation state: in a salt it's usually smaller, and in an alloy it also counts how the atoms share the space.", "Our own script averages the atoms' charges, and gives any maximum of the density on a bond between two like atoms of a non-metal or metalloid to those atoms.", "Electrons between the atoms, as in an electride, count as an atom's unless the density has a maximum there.", "The remaining notes are on the crystal's structure and ground state.", "r²SCAN+rVV10 can give a metal moments that are too large, or that the real one lacks, and can choose the wrong order."], "caution": "The crystal's structure or ground state is in some doubt; see the notes after the results.", "structure": {"cell": {"a": 3.154, "c": 12.312}, "sites": [["Cr", "1a", 0, 0, 0], ["Mo", "1b", 0, 0, 0.5], ["S", "2h", "1/3", "2/3", 0.1173], ["S", "2i", "2/3", "1/3", 0.3732]], "relaxed_in": "r²SCAN+rVV10", "starting_structure": "a calculated one from the Open Quantum Materials Database"}, "values": {"mean_charges_e": {"Cr": 1.3, "Mo": 1.3, "S": -0.65}, "mean_basin_volumes_Å3": {"Cr": 8.9, "Mo": 12.3, "S": 21.2}}, "ground_state": {"method": "r²SCAN+rVV10", "program": "our DFT code", "energy_above_hull_meV_per_atom": 95, "magnetic_order": "antiferromagnetic"}, "notes_on_the_results": {"notes": ["The remaining notes are on the crystal's structure and ground state.", "A non-collinear magnetic order, of which none was calculated, is likely to be lower.", "The ground state's bands, in r²SCAN+rVV10, touch or overlap only slightly, and that functional can close a real gap."]}, "run_times": {"this_property": ["Our DFT code, r²SCAN+rVV10 single point with Bader charges (24 atoms, 256 k-points, spin-polarised): 3.6 min on 16 vCPUs (AMD EPYC)."]}}